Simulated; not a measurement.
{"material": "amorphous Ge₁₇S₈₃", "nominal_atomic_percent": {"Ge": 17.0, "S": 83.0}, "how_its_cells_were_made": "A learned potential (a NEP) cooled 6 melts of about 100 atoms (starting temperature 1200 K) at 0.7 K/ps, under 0.3 GPa, and another, PET-MAD, annealed them. VASP, in r²SCAN+rVV10 without spin, then relaxed each glass's atoms and volume at 0 K. The melts were cooled under a load, which was chosen to bring six trial glasses near their measured densities. So fast a quench leaves more disorder than a real glass has, and the composition may really crystallise or unmix.", "cells": 6, "density": {"method": "The volume that VASP's r²SCAN+rVV10 gave after the learned potential's quench.", "known_error": "It was about 4% under the measured density in 32 chalcogenide glasses and films.", "g_per_cm3": 2.34}, "thermal_conductivity": {"method": "Calculated by the harmonic theory of Allen and Feldman, in r²SCAN+rVV10 without spin, by our plane-wave PAW DFT code. That relaxed each cell's atoms again at its volume, to 0.003 eV/Å, and found its force constants by perturbation theory, at 300 eV and Γ. They were interpolated to 4×4×4 wavevectors, with the long-ranged forces of the Born charges. A mode's diffusivity sums its couplings to the others by the heat flux, and we gave that sum's delta function a Gaussian's standard deviation of 0.63 to 0.65 meV, which is four spacings of the lower half of the modes. The modes have Bose–Einstein statistics, and the structure is frozen at every temperature. Anharmonicity, the long free paths of sound waves, any electrons' heat and a film's interfaces are left out.", "known_error": "It usually reads low, and it failed its check on changes. For about 35 chalcogenide glasses and films at room temperature, it gave a median of about 0.75 of the measured value, and 0.6 to 1.15 for eight in ten. Most bulk selenides read about 0.7, as did Ge₂Sb₂Te₅, the best-measured film, while one laboratory's films and two Te-rich glasses mostly read high. It followed the changes among bulk Ge–Ga–Se glasses, but among like tellurides it did worse than assuming none. Other temperatures are unchecked, and many such glasses soften or crystallise below 600 K.", "numerical_tests": "In tests on about ten chalcogenide cells, another k-point moved the value at 300 K by up to 4%, and the recommended 500 eV by about 1% at most. Leaving out the Born charges' forces lowered it by 2 to 6%. VASP's force constants, with our own sum, gave 7% more in one cell. Twice the atoms moved GeSe₂'s by −1 ± 3%.", "cautions": ["Some of these results are doubtful; see the notes after them."], "at_300_k_w_per_m_k": 0.162, "its_standard_error_over_the_cells": 0.003, "by_cell_at_300_k_w_per_m_k": {"1": 0.163, "2": 0.161, "3": 0.154, "4": 0.154, "5": 0.166, "6": 0.172}, "thermal_diffusivity_at_300_k_mm2_per_s": 0.123, "by_temperature_w_per_m_k": {"100 K": 0.137, "150 K": 0.149, "200 K": 0.156, "250 K": 0.159, "300 K": 0.162, "400 K": 0.164, "500 K": 0.165, "600 K": 0.166}, "notes_on_the_results": {"cautions": ["In cells 4 and 5, some interpolated modes away from Γ are imaginary, and are left out."]}}, "minimum_thermal_conductivity": {"method": "Cahill and Pohl's formula, for comparison, with the speeds of sound from Voigt's averages of VASP's r²SCAN+rVV10 elastic constants. For those a learned potential proposed how the ions follow a strain.", "known_error": "It reads high. For about 35 chalcogenides, the value at 300 K was a median 1.3 times the measured one, and 1.1 to 2.1 for eight in ten. Such cells' Young's moduli average about 14% under the measured ones, so the speeds are probably a little low.", "longitudinal_and_transverse_speeds_km_per_s": [2.44, 1.35], "at_300_k_w_per_m_k": 0.31, "at_high_temperature_w_per_m_k": 0.31}, "thermodynamics": {"method": "Our harmonic sums over the same r²SCAN+rVV10 modes of our DFT code, at constant volume.", "known_error": "They weren't checked against measurements. They leave out anharmonicity, expansion, the glass transition and the configurational entropy.", "heat_capacity_j_per_g_k": {"100 K": 0.323, "150 K": 0.423, "200 K": 0.489, "250 K": 0.532, "300 K": 0.56, "400 K": 0.592, "500 K": 0.608, "600 K": 0.617}, "vibrational_entropy_at_300_k_j_per_k_and_mole_of_atoms": 31.5, "zero_point_energy_mev_per_atom": 43.4}, "vibrations": {"method": "Our sums over the same harmonic r²SCAN+rVV10 modes and Allen–Feldman diffusivities of our DFT code, with the cells pooled. A participation ratio is 1 where all atoms share a mode's energy equally.", "known_error": "They weren't checked against measurements. In four cells of various glasses, VASP's wavenumbers agreed within about 5 cm⁻¹ (root mean square). So small a cell describes the lowest band poorly, and overstates a localised mode's participation ratio.", "columns": ["per cent of the modes", "their mean diffusivity in mm²/s", "per cent of the conductivity at 300 K", "their mean participation ratio at Γ", "per cent of the infrared intensity at Γ, by the Born charges of every cell"], "by_wavenumber_per_cm": {"0 to 50": [10.3, 0.38, 36.1, 0.48, 0.1], "50 to 100": [15.6, 0.214, 30.6, 0.46, 0.8], "100 to 150": [14.1, 0.133, 16.9, 0.37, 3.2], "150 to 200": [11.4, 0.078, 7.8, 0.3, 6.1], "200 to 250": [7.6, 0.031, 2.0, 0.15, 2.8], "250 to 300": [2.1, 0.003, 0.0, 0.06, 0.5], "300 to 350": [6.5, 0.016, 0.8, 0.09, 13.5], "350 to 400": [13.1, 0.046, 4.3, 0.17, 53.4], "400 to 450": [9.5, 0.019, 1.2, 0.1, 16.0], "450 to 500": [8.1, 0.004, 0.2, 0.05, 3.1], "500 to 550": [1.4, 0.001, 0.0, 0.03, 0.4], "550 to 600": [0.3, 0.0, 0.0, 0.02, 0.2]}}, "dielectric_response": {"method": "Perturbation theory in r²SCAN+rVV10 by our DFT code, on one shifted k-point, with the ions' part from the harmonic modes at Γ. One soft mode can dominate that part in a cell, so these are medians over every cell.", "known_error": "These weren't checked against measurements, and defect levels in a quenched cell's gap can inflate them. In 99 chalcogenide cells the electronic constant was a median 6% above that of a method in VASP, and the static one 9%.", "electronic_dielectric_constant": 4.48, "static_dielectric_constant": 5.34, "mean_born_charges_e": {"Ge": 2.37, "S": -0.49}}, "run_times": ["r²SCAN+rVV10 relaxation, perturbation theory with a field and Allen–Feldman sums in our DFT code, 6 runs (100 atoms): 482 to 698 s each on 16 vCPUs (AMD EPYC)."]}